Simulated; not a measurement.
{"material": "amorphous Si₇₄Zr₂₁Al₅ oxide", "family": "silicate glasses and oxynitrides", "design": {"base": "Si", "second": "Zr", "second_percent": 21, "third": "Al", "third_percent": 5, "fourth": null, "fourth_percent": 0, "nitrogen": 0}, "nominal_atomic_percent": {"Al": 1.68, "O": 66.39, "Si": 24.87, "Zr": 7.06}, "method": "One cell of this glass, which learned potentials quenched from the melt and DFT then relaxed. One cell's values scatter about the glass's. Springs kept the hot anions from pairing. So fast a quench leaves more disorder than a real glass has, and the composition may really crystallise or unmix. VASP then calculated the cells in r²SCAN+rVV10 at one k-point, without spin. A cell counts as relaxed if no force is over 0.15 eV/Å. A learned potential proposes how the ions follow a strain or a field, and directions in which it slides are pinned. That can leave one cell's modulus a fifth too high. The moduli are Voigt's averages, an upper bound. Neighbours are counted within 1.32 times the cation's usual distance to its three nearest anions, and their means are over the cations. The mean bond length averages each kind of bond's median. The formation energy is from the elements' crystals and molecules, whose runs had their own cutoff and k-meshes, with no correction. The electrons' responses are plain r²SCAN's. The spectrum is of independent electrons on a finer mesh, with the empty bands raised by HSE06's shift. Tauc's line is fitted where α is 30,000 to 200,000 per cm, and no gap is given where it ends well below the cells' lowest transitions. The index is at 633 nm, from ε∞ in a finite field, with that spectrum's dispersion.", "check_against_measurements": {"summary": "Against measurements on dense films and bulk glasses of oxides and oxynitrides, this method's mean error, and its root-mean-square error in a change, were: density 1% low and 5% (45 cases); Young's modulus 18% low and 21% (29 cases); index 1% high and 3% (34 cases); dielectric constant κ 3% low and 37% (76 cases); Tauc gap 13% low and 23% (31 cases, and 1 with no value). Over amorphous materials of all sorts, they were 1% high and 2% for 50 bond lengths, and 1% high and 13% for 53 coordination numbers. No formation energy or thermal conductivity was compared.", "properties": {"density": {"bar": "met", "least_change_taken_as_resolved": "12%"}, "Young's modulus": {"bar": "missed, with an error in a change of 21% (23% among films), against a bar of 11% and 64% for predicting no change", "least_change_taken_as_resolved": "26%"}, "refractive index": {"bar": "missed, with an error in a change of 4.1% among films, against a bar of 3.5% and 19% for predicting no change", "least_change_taken_as_resolved": "7%"}, "dielectric constant κ": {"bar": "missed, with an error in a change of 37% (45% among films), against a bar of 15% and 90% for predicting no change", "least_change_taken_as_resolved": "57%"}, "Tauc gap": {"bar": "missed, with an error in a change of 23%, against a bar of 9% and 39% for predicting no change", "least_change_taken_as_resolved": "26%"}, "mean bond length": {"bar": "missed, with an error in a change of 2.7% among films, against a bar of 2% and 22% for predicting no change", "least_change_taken_as_resolved": "4%"}, "mean coordination number": {"bar": "missed, with an error in a change of 13% (15% among films), against a bar of 10% and 69% for predicting no change", "least_change_taken_as_resolved": "17%"}}}, "atoms_in_the_cell": {"Al": 2, "O": 67, "Si": 25, "Zr": 7}, "density_g_per_cm3": 2.921, "youngs_modulus_gpa": 71.898, "mean_coordination": 4.324, "mean_bond_length_angstrom": 1.747, "formation_energy_ev_per_atom": -3.115, "bulk_modulus_gpa": 37.584, "shear_modulus_gpa": 30.435, "failures": [], "structure_from_the_learned_potential": {"cubic_cell_side_angstrom": 11.234, "positions_angstrom": {"Al": [[9.723, 4.23, 2.976], [1.577, 1.941, 8.849]], "O": [[1.048, 8.814, 9.733], [1.577, 1.218, 7.293], [3.897, 0.123, 6.65], [1.837, 11.075, 5.046], [6.409, 0.165, 6.227], [2.74, 6.482, 11.058], [6.38, 6.568, 2.532], [1.283, 0.942, 10.219], [7.962, 5.748, 9.199], [6.536, 9.126, 3.155], [8.464, 10.162, 1.777], [5.415, 9.413, 7.616], [9.159, 8.139, 9.488], [10.578, 7.986, 0.575], [9.814, 5.852, 2.296], [0.109, 3.276, 9.056], [4.455, 7.813, 9.43], [7.15, 2.533, 11.143], [5.931, 0.669, 3.602], [11.084, 6.424, 4.806], [3.728, 10.824, 2.688], [7.518, 5.146, 0.562], [11.065, 1.022, 3.823], [8.45, 3.333, 2.18], [10.902, 10.691, 8.322], [7.52, 4.72, 6.733], [3.234, 5.903, 4.73], [11.182, 1.229, 1.27], [0.443, 9.626, 3.436], [8.762, 9.735, 7.364], [10.735, 10.344, 11.116], [2.849, 8.518, 4.715], [2.938, 2.97, 9.019], [11.22, 3.465, 2.655], [9.916, 1.419, 10.243], [5.189, 6.319, 0.263], [1.759, 9.328, 0.982], [4.499, 2.163, 2.129], [5.557, 0.175, 0.902], [1.797, 5.217, 8.27], [7.754, 10.692, 10.238], [3.765, 7.394, 6.933], [6.171, 6.863, 7.671], [7.664, 7.601, 0.383], [1.958, 9.806, 7.425], [9.416, 3.897, 10.92], [10.671, 4.84, 7.067], [2.038, 1.936, 2.674], [5.283, 7.486, 4.796], [8.733, 3.11, 8.482], [8.143, 10.869, 4.34], [9.835, 4.108, 4.827], [7.526, 2.182, 5.097], [3.538, 3.294, 4.364], [9.082, 8.453, 3.625], [10.82, 5.804, 9.572], [8.673, 7.075, 7.071], [1.31, 4.258, 5.401], [3.079, 4.38, 2.051], [1.494, 7.207, 2.54], [9.385, 1.202, 6.884], [3.652, 4.262, 6.775], [4.259, 5.215, 9.221], [5.507, 0.583, 8.727], [4.191, 7.926, 2.438], [10.973, 8.221, 7.571], [10.622, 10.438, 5.724]], "Si": [[2.932, 4.416, 5.338], [8.065, 3.586, 0.669], [0.547, 9.0, 0.023], [6.65, 6.459, 0.952], [6.985, 0.688, 4.811], [11.097, 4.983, 5.478], [7.548, 6.036, 7.635], [2.306, 11.193, 6.612], [5.623, 7.825, 3.265], [5.313, 11.009, 7.333], [3.732, 7.353, 5.324], [9.848, 10.934, 7.063], [8.086, 9.657, 3.271], [9.361, 8.297, 7.846], [4.124, 6.463, 10.233], [4.975, 7.903, 7.889], [11.165, 0.705, 11.01], [3.273, 2.959, 2.792], [9.766, 2.889, 9.632], [4.932, 0.602, 2.34], [0.304, 10.862, 4.497], [0.26, 4.882, 8.475], [3.207, 4.372, 8.327], [0.434, 1.95, 2.625], [0.658, 9.377, 8.266]], "Zr": [[8.661, 3.084, 6.405], [3.02, 6.309, 1.777], [2.47, 9.348, 2.921], [9.195, 6.259, 10.586], [10.704, 7.415, 3.109], [8.766, 9.406, 0.013], [6.39, 0.798, 10.486]]}}, "structure_relaxed_by_dft": {"cubic_cell_side_angstrom": 11.193, "positions_angstrom": {"Al": [[9.669, 4.219, 2.954], [1.57, 1.936, 8.821]], "O": [[1.071, 8.772, 9.694], [1.576, 1.235, 7.25], [3.894, 0.146, 6.547], [1.813, 11.028, 4.996], [6.421, 0.178, 6.194], [2.704, 6.475, 11.018], [6.355, 6.551, 2.546], [1.288, 0.929, 10.187], [7.977, 5.721, 9.221], [6.502, 9.122, 3.156], [8.431, 10.145, 1.748], [5.382, 9.388, 7.545], [9.165, 8.104, 9.48], [10.563, 7.929, 0.59], [9.744, 5.822, 2.198], [0.106, 3.253, 9.019], [4.425, 7.835, 9.419], [7.115, 2.506, 11.093], [5.934, 0.682, 3.573], [11.038, 6.401, 4.75], [3.722, 10.786, 2.717], [7.464, 5.107, 0.582], [10.998, 1.051, 3.825], [8.405, 3.288, 2.192], [10.877, 10.653, 8.298], [7.478, 4.71, 6.734], [3.234, 5.859, 4.713], [11.112, 1.208, 1.275], [0.402, 9.61, 3.391], [8.728, 9.695, 7.361], [10.706, 10.284, 11.075], [2.798, 8.467, 4.728], [2.929, 2.963, 9.016], [11.176, 3.477, 2.623], [9.869, 1.391, 10.203], [5.158, 6.322, 0.275], [1.775, 9.288, 0.988], [4.483, 2.137, 2.076], [5.549, 0.114, 0.894], [1.798, 5.192, 8.212], [7.712, 10.654, 10.15], [3.747, 7.334, 6.934], [6.161, 6.85, 7.719], [7.641, 7.575, 0.395], [1.976, 9.788, 7.389], [9.388, 3.863, 10.91], [10.624, 4.83, 7.038], [2.019, 1.917, 2.645], [5.256, 7.477, 4.803], [8.683, 3.104, 8.466], [8.151, 10.853, 4.31], [9.797, 4.101, 4.795], [7.519, 2.213, 5.057], [3.535, 3.25, 4.331], [9.033, 8.411, 3.592], [10.809, 5.78, 9.566], [8.65, 7.038, 7.069], [1.309, 4.225, 5.381], [3.064, 4.355, 2.022], [1.482, 7.186, 2.54], [9.354, 1.211, 6.868], [3.663, 4.207, 6.751], [4.249, 5.219, 9.191], [5.444, 0.594, 8.667], [4.167, 7.912, 2.445], [10.954, 8.185, 7.529], [10.573, 10.396, 5.71]], "Si": [[2.935, 4.367, 5.316], [8.02, 3.554, 0.681], [0.566, 8.949, 0.025], [6.624, 6.436, 0.963], [6.991, 0.712, 4.78], [11.061, 4.969, 5.446], [7.532, 6.009, 7.669], [2.304, 11.17, 6.557], [5.6, 7.814, 3.271], [5.293, 10.982, 7.264], [3.706, 7.31, 5.324], [9.804, 10.898, 7.051], [8.059, 9.64, 3.244], [9.343, 8.258, 7.838], [4.096, 6.47, 10.201], [4.955, 7.886, 7.876], [11.123, 0.689, 10.971], [3.264, 2.929, 2.756], [9.725, 2.869, 9.604], [4.929, 0.583, 2.323], [0.266, 10.834, 4.47], [0.263, 4.864, 8.449], [3.21, 4.353, 8.3], [0.414, 1.955, 2.611], [0.679, 9.341, 8.228]], "Zr": [[8.637, 3.105, 6.389], [3.005, 6.287, 1.773], [2.448, 9.327, 2.945], [9.215, 6.212, 10.638], [10.647, 7.389, 3.043], [8.717, 9.379, 11.174], [6.334, 0.786, 10.429]]}}, "run_times": ["melt and quench on the learned potential PET-MAD-S 1.6 (with VASP's single points, to correct its pressure), 6 runs (99 to 101 atoms): 2,948 to 5,961 s each on 4 vCPUs (AMD EPYC, Intel Xeon).", "r²SCAN+rVV10 relaxation in VASP, 6 runs (99 to 101 atoms): 197 to 680 s each on 16 vCPUs (AMD EPYC, Intel Xeon).", "r²SCAN response to a field in VASP, 4 runs (101 atoms): 1,303 to 1,654 s each on 16 vCPUs (AMD EPYC).", "r²SCAN+rVV10 force constants in VASP, 4 runs (101 atoms): 599 to 867 s each on 16 vCPUs (AMD EPYC).", "r²SCAN+rVV10 elastic constants in VASP, 6 runs (99 to 101 atoms): 621 to 1,142 s each on 16 vCPUs (AMD EPYC, Intel Xeon).", "HSE06 levels in VASP, 4 runs (101 atoms): 150 to 219 s each on 16 vCPUs (AMD EPYC, Intel Xeon).", "r²SCAN optical spectrum in VASP, 4 runs (101 atoms): 652 to 1,041 s each on 16 vCPUs (AMD EPYC)."]}